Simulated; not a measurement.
{"formula": "Li3B5O8(OH)2", "space_group": "P4_12_12", "property": "band gap", "method": {"name": "HSE06, without phonons or spin–orbit coupling, but for the values that name the coupling", "program": "dft"}, "notes": ["HSE06's band edges were sought on its k-mesh, at points where the ground state's bands lie at or near their edges, and where its own levels pointed to a narrower gap. So a place that symmetry doesn't fix is usually taken from those bands, and is only rough.", "Coordinates of k are in the reciprocal axes of the conventional cell."], "structure": {"cell": {"a": 6.823, "c": 14.522}, "sites": [["Li", "4a", 0.195, 0.195, 0], ["Li", "8b", 0.1359, 0.8492, 0.843], ["H", "8b", 0.0085, 0.4057, 0.2353], ["B", "4a", 0.9378, 0.9378, 0], ["B", "8b", 0.0069, 0.7468, 0.1434], ["B", "8b", 0.24, 0.2512, 0.7725], ["O", "8b", 0.0387, 0.2665, 0.2382], ["O", "8b", 0.05, 0.3083, 0.7295], ["O", "8b", 0.0951, 0.8547, 0.5197], ["O", "8b", 0.1266, 0.1759, 0.5822], ["O", "8b", 0.1983, 0.7217, 0.1207]], "relaxed_in": "r²SCAN", "starting_structure": "a measured one from the Crystallography Open Database"}, "values": {"band_gap_eV": 7.88, "gap_type": "indirect", "valence_top_at": "near k = (0.39, 0.39, 0)", "conduction_bottom_at": "Γ", "least_direct_gap_eV": 7.94, "least_direct_gap_at": "Γ", "band_gap_with_spin_orbit_eV": 7.88}, "ground_state": {"method": "r²SCAN", "program": "dft", "energy_above_hull_meV_per_atom": 0, "band_gap_eV": 6.61, "magnetic_order": "none"}, "notes_on_the_results": {"notes": ["Spin–orbit coupling doesn't change the gap in r²SCAN on this structure, and so is taken not to change HSE06's."], "on_the_method": {"known_error": "In our tests on 19 crystals other than halides to which it gave over 6 eV, HSE06 missed the measured gap, mostly an edge of absorption, by 0.65 eV on average, and was usually too narrow."}}, "run_times": {"this_property": ["HSE06 single point with band energies (80 atoms, 8 k-points, bands at 4 k-points): 50 s on 16 vCPUs (AMD EPYC).", "r²SCAN+SOC single point with band energies (80 atoms, 16 k-points, with a search for the band edges over many further k-points): 3.8 min on 16 vCPUs (AMD EPYC).", "Together these used 74 vCPU-minutes.", "Of these, the runs added for a study of the band edges with spin–orbit coupling (methods run: r²SCAN+SOC) used 61 vCPU-minutes.", "A calculation may also rest on runs that weren't added for it."]}}